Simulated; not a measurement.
{"what": "The passage of one In atom through monolayer 1T-SnS₂ with two S vacancies, one in each face and as close as they can be.", "series": ["Metals through monolayer 1T-SnS₂ with two S vacancies, one in each face and as close as they can be (the metal changes)", "In through openings in monolayer 1T-SnS₂ (the opening changes)", "In through sheets with two chalcogen vacancies, one in each face and as close as they can be (the sheet changes)"], "method": "Plane-wave PAW DFT in our DFT code, with a smooth cutoff about 360 eV, Gaussian smearing of 0.01 eV, a dipole correction and a search for lower electronic states at each minimum and top. Structures, and every value that names no other method, are from r²SCAN+rVV10 on Γ alone, at its own lattice constant. The values of HSE06+rVV10, rev-vdW-DF2, RPBE are single points at those structures, and not their own minima or saddles. HSE06's rVV10 has our DFT code's own fitted damping. RPBE has no dispersion. Each value under energies includes the change that r²SCAN+rVV10 gave on a Γ-centred 3×3 k-mesh. The periodic cell is neutral, with one guest, and the sheet free-standing, with no substrate, metal film or field. Energies are static, with no zero-point or thermal terms, and with collinear spin and no spin–orbit coupling.", "search": "The learned potential PET-MAD-S 1.6 proposed the structures: it dropped the atom on up to ten spots of each face (or of one, where they're alike) and put it at 16 random places in the sheet, all within 3.4 Å of the defect's middle, and relaxed 5 ways through, of which 3 had their minima relaxed in DFT. The minima and tops given here were then relaxed in r²SCAN+rVV10, with every atom free and the cell fixed, the tops by a climbing elastic band. The atom was also dropped into the widest channel in r²SCAN+rVV10 itself. The path is the lowest over all those hops, which may be joined through copies by symmetry. Hops that looked far lower than the highest weren't climbed. No path was tried on which the atom stays behind in place of one of the sheet's, so a lower route may exist. The landings and the path were chosen on the coarser k-mesh. In choosing the deepest minimum, one more within 0.15 eV of the lowest was also compared on the finer one.", "lab_check": "The barriers are unchecked, as we found no measured one for a metal's passage through a known opening. Against related measurements, mostly on supported sheets or bulk crystals, r²SCAN+rVV10 missed two of our marks. Taking a top under the free atom's energy plus 0.3 eV as passable, it gave 4 of 5 reported outcomes (3 of them inferred with DFT's help), but not the only one that was blocked, Au at bilayer silica. For K on graphene it gave a binding 46% (0.46 eV) stronger, and a height just over 7% lower, than those on graphite, against marks of 25% and 7%. It met our marks on 6 bond lengths in graphene's holes (1.2% off on average; 4 are EXAFS fits of N-doped carbon powders) and on adatoms' sites and magnetism (5 of 6 right, but not Co's site).", "known_errors": "The search can miss a lower path or minimum. A second one, with other random starts and twice the effort, moved 5 of 58 random cases' barriers by over 0.1 eV: one down by 0.4 eV (53%), and four up by 8 to 14%. Another learned potential led DFT to a barrier over 0.1 eV lower in 2 of 27 (by 4 to 5%), and to such a deeper minimum in 1 of 28 (by 7% of its binding). Cells about twice as large moved 10 barriers by 0.05 eV on average (1.5% of their mean, but 45% of the smallest), and their binding energies by up to 7%, though the cases that depend most on the k-mesh weren't among them. In 4 cases VASP, on the same structures, differed by up to 0.02 eV in the barrier (at most 8%) and up to 0.13 eV in the binding energy (29% of that one).", "definitions": "A minimum counts if the guest has pulled none of the sheet's atoms from its place and lies within 4.2 Å of the defect's axis, or else only where no other was found. A landing is the lowest such one that an atom dropped from that side relaxed into, which can lie within the sheet, or at which the proposed paths stopped at over 2.0 Å from the middle on that side, if the way from there has the same top. A barrier is the path's top over that landing, so it leaves out the energy to get away again afterwards. The binding energy is the free atom's and the empty sheet's, less that of the deepest minimum that counts, which needn't lie on the path. A height is over the sheet's middle plane, as that lies about the atom. The solid metal is tetragonal In. An atom is out of its place if it has lost over half of its bonds or, except at a landing, if the guest has taken its site. Such exchanges weren't searched for, and can lie much deeper.", "empty_sheet": {"cell": "Sn16S30", "unstrained_lattice_constant_A": 3.655, "faces_are_alike": true, "widest_straight_channel_radius_to_the_nuclei_A": 2.09, "cell_moment_muB": {"r²SCAN+rVV10": 0.0, "HSE06+rVV10": 0.0, "rev-vdW-DF2": 0.0, "RPBE": 0.0}, "highest_filled_and_lowest_empty_level_from_the_upper_vacuum_eV": {"r²SCAN+rVV10": [-6.17, -5.03], "HSE06+rVV10": [-6.42, -4.85]}, "about": "This is the lowest form that was found from starts near the plain cut. One whose atoms have hopped to other sites could be lower.", "largest_move_as_the_opening_relaxed_A": 0.64}, "free_atom_moment_muB": {"r²SCAN+rVV10": 1.0, "HSE06+rVV10": 1.0, "rev-vdW-DF2": 1.0, "RPBE": 1.0}, "energies": {"barrier_from_above_eV": {"r²SCAN+rVV10": 1.51, "HSE06+rVV10": 1.44, "rev-vdW-DF2": 1.87, "RPBE": 1.97}, "binding_energy_eV": {"r²SCAN+rVV10": 2.36, "HSE06+rVV10": 2.34, "rev-vdW-DF2": 2.35, "RPBE": 1.72}, "top_over_the_free_atom_eV": {"r²SCAN+rVV10": -0.85, "HSE06+rVV10": -0.9, "rev-vdW-DF2": -0.48, "RPBE": 0.25}, "deepest_minimum_over_the_solid_metal_eV": {"r²SCAN+rVV10": 0.28}, "top_over_the_solid_metal_eV": {"r²SCAN+rVV10": 1.8}, "deepest_minimum_over_an_adatom_on_the_perfect_sheet_eV": {"r²SCAN+rVV10": -0.08, "HSE06+rVV10": -0.12, "rev-vdW-DF2": 0.05, "RPBE": 0.07}, "top_over_an_adatom_on_the_perfect_sheet_eV": {"r²SCAN+rVV10": 1.43, "HSE06+rVV10": 1.32, "rev-vdW-DF2": 1.92, "RPBE": 2.04}}, "rates": {"about": "log₁₀ of the passages a second of an atom at the upper landing, by Arrhenius's law with an assumed, and not calculated, attempt frequency of 10¹³ per second. It leaves out getting away on the far side, and the atom's leaving by easier ways.", "at_100_C": {"r²SCAN+rVV10": -7.4, "HSE06+rVV10": -6.4, "rev-vdW-DF2": -12.3, "RPBE": -13.6, "spread_in_decades": 7.2}, "at_400_C": {"r²SCAN+rVV10": 1.7, "HSE06+rVV10": 2.2, "rev-vdW-DF2": -1.0, "RPBE": -1.7, "spread_in_decades": 4.0}}, "landing_from_above": {"nearest_neighbours_A": {"S": [2.82, 2.91]}, "guest_hirshfeld_moment_muB": 0.03, "guest_bader_charge_e": 0.65, "largest_move_of_a_sheet_atom_A": 0.36, "cell_moment_muB": {"r²SCAN+rVV10": 1.0, "HSE06+rVV10": 1.0, "rev-vdW-DF2": 1.0, "RPBE": 1.0}, "highest_filled_and_lowest_empty_level_from_the_upper_vacuum_eV": {"r²SCAN+rVV10": [-5.37, -4.96], "HSE06+rVV10": [-5.52, -4.77]}}, "top_of_the_path": {"height_A": 0.33, "nearest_neighbours_A": {"Sn": [2.64, 2.71, 2.73]}, "guest_hirshfeld_moment_muB": 0.01, "guest_bader_charge_e": 0.48, "largest_move_of_a_sheet_atom_A": 1.1, "cell_moment_muB": {"r²SCAN+rVV10": 1.0, "HSE06+rVV10": 1.0, "rev-vdW-DF2": 1.0, "RPBE": 1.0}, "highest_filled_and_lowest_empty_level_from_the_upper_vacuum_eV": {"r²SCAN+rVV10": [-5.57, -5.11], "HSE06+rVV10": [-5.75, -4.94]}, "energy_of_bending_the_sheet_alone_eV": 2.85}, "lower_minimum_with_an_atom_of_the_sheet_out_of_its_place": {"under_the_deepest_that_counts_eV": 0.11, "height_A": -0.0, "from_the_axis_A": 1.61, "nearest_neighbours_A": {"S": [2.58, 2.59, 2.62, 2.7]}, "sheet_bonds_opened": ["S–Sn from 2.63 to 4.61 Å"], "sheet_bonds_made": ["S–Sn from 4.52 to 2.61 Å"]}, "path": {"about": "From above to below, in r²SCAN+rVV10, without the finer mesh. Energies count from the landing from above, and the images' include the smearing's entropy.", "steps": [{"minimum_eV": 0.0, "nearest_neighbours_A": {"S": [2.82, 2.91]}}, {"hop": "climbed", "top_eV": 1.54, "images_height_A": [2.97, 2.31, 1.37, 0.33, -0.41, -1.33, -2.21, -3.2, -2.97], "images_eV": [0.0, 0.33, 1.09, 1.54, 1.36, 1.11, 0.5, 0.03, 0.0], "images_cell_moment_muB": [1.0, 1.0, 1.0, 1.0, 1.0, 1.0, 1.0, 1.0, 1.0]}, {"minimum_eV": 0.0, "nearest_neighbours_A": {"S": [2.82, 2.91]}}], "crosses_this_far_from_the_axis_A": 0.7, "higher_paths_tops_eV": [1.77]}, "structures": {"about": "Cartesian positions in Å, from r²SCAN+rVV10, of the guest and of 24 of the sheet's atoms about its way.", "cell": [[14.62, 0.0, 0.0], [-7.31, 12.662, 0.0], [0.0, 0.0, 17.0]], "empty": ["Sn -0.93 1.43 -0.62", "Sn -2.73 4.71 -0.12", "S -0.83 3.43 1.08", "S -2.94 2.68 -1.66", "Sn 2.73 -4.71 0.12", "Sn 0.93 -1.43 0.62", "S 2.94 -2.68 1.66", "S 0.83 -3.43 -1.08", "Sn 2.96 1.70 -0.58", "S 4.48 0.63 1.28", "S 2.75 -0.53 -1.54", "Sn 0.91 4.70 -0.26", "S 2.71 3.53 1.17", "S 1.10 2.77 -1.89", "Sn 4.54 -1.55 -0.04", "S 4.50 -3.69 -1.45", "S 4.83 2.78 -1.72", "Sn -4.54 1.55 0.04", "S -2.75 0.53 1.54", "S -4.48 -0.63 -1.28", "Sn -0.91 -4.70 0.26", "Sn -2.96 -1.70 0.58", "S -1.10 -2.77 1.89", "S -2.71 -3.53 -1.17"], "landing_from_above": ["In -0.11 0.96 2.52", "Sn -0.88 1.51 -0.97", "Sn -2.77 4.74 -0.16", "S -0.83 3.33 0.99", "S -3.00 2.74 -1.72", "Sn 2.73 -4.71 0.09", "Sn 0.99 -1.44 0.28", "S 2.85 -2.64 1.59", "S 0.83 -3.55 -1.22", "Sn 2.79 1.61 -0.36", "S 4.54 0.55 1.40", "S 2.83 -0.63 -1.60", "Sn 0.96 4.72 -0.25", "S 2.68 3.70 1.31", "S 1.09 2.87 -1.98", "Sn 4.57 -1.56 -0.02", "S 4.54 -3.70 -1.43", "S 4.70 2.70 -1.56", "Sn -4.55 1.58 0.01", "S -2.73 0.52 1.58", "S -4.43 -0.62 -1.24", "Sn -0.91 -4.71 0.25", "Sn -2.92 -1.72 0.60", "S -1.04 -2.72 1.86", "S -2.71 -3.53 -1.17"], "top_of_the_path": ["In 0.70 0.19 0.29", "Sn -0.86 1.91 -1.13", "Sn -2.73 4.79 -0.25", "S -0.82 3.51 0.85", "S -3.00 2.80 -1.90", "Sn 2.77 -4.85 0.23", "Sn 0.82 -2.23 1.36", "S 3.05 -2.90 1.95", "S 0.83 -3.52 -0.80", "Sn 2.80 1.77 -0.36", "S 4.48 0.62 1.36", "S 2.63 -0.65 -1.47", "Sn 0.95 4.88 -0.40", "S 2.66 3.80 1.19", "S 1.11 3.07 -2.17", "Sn 4.47 -1.51 -0.01", "S 4.43 -3.67 -1.36", "S 4.68 2.72 -1.65", "Sn -4.50 1.53 -0.01", "S -2.66 0.69 1.46", "S -4.49 -0.59 -1.38", "Sn -0.96 -4.89 0.39", "Sn -2.79 -1.58 0.41", "S -1.14 -3.17 2.34", "S -2.59 -3.69 -1.19"]}, "run_times": ["relaxation with r²SCAN+rVV10 in our DFT code (3 atoms): 7 s on 8 vCPUs (AMD EPYC).", "starting structures, relaxed by the learned potential PET-MAD-S 1.6 (46 atoms): 40 s on 4 vCPUs (AMD EPYC).", "r²SCAN+rVV10 relaxations in our DFT code, with searches for lower electronic states, 23 runs (46 to 47 atoms): 23 to 197 s each on 16 vCPUs (AMD EPYC, AMD EPYC 9755, Intel Xeon, Intel Xeon 6975P-C).", "a search for resting places and paths, by the learned potential PET-MAD-S 1.6 (47 atoms): 375 s on 8 vCPUs (AMD EPYC).", "r²SCAN+rVV10 climbing elastic band in our DFT code, with a search for lower electronic states at its top, 3 runs (47 atoms): 387 to 942 s each on 16 vCPUs (AMD EPYC, Intel Xeon).", "single points in our DFT code, with searches for lower electronic states, by r²SCAN+rVV10, rev-vdW-DF2, RPBE, 5 runs (1 to 47 atoms): 95 to 463 s each on 16 vCPUs (AMD EPYC, AMD EPYC 9755, Intel Xeon).", "HSE06+rVV10 single point in our DFT code, started from r²SCAN+rVV10's, with searches for lower electronic states, 2 runs (47 atoms): 26 to 36 s each on one H100.", "single points in our DFT code, with searches for lower electronic states, by r²SCAN+rVV10 (46 atoms): 155 s on 16 vCPUs (Intel Xeon).", "HSE06+rVV10 single point in our DFT code, started from r²SCAN+rVV10's, with searches for lower electronic states, 2 runs (1 to 46 atoms): 17 to 35 s each on one H200.", "r²SCAN+rVV10 relaxation of the solid metal in our DFT code (1 atoms): 25 s on 8 vCPUs (AMD EPYC)."]}